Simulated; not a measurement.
{"formula": "In2BP3O12", "space_group": "P6_3/m", "property": "surface energy and band edges", "of": {"face": "(1 0 -1 2)", "termination": "O (out of InO), with half a plane of O at 0.53 Å, half a plane of O at 0.80 Å, half a plane of O at 0.91 Å, half a plane of O at 1.22 Å, P at 1.35 Å, P at 1.50 Å, In (out of InO) at 1.68 Å and 2 O at 1.93 Å beneath it as cut"}, "method": {"name": "r²SCAN on a slab, with HSE06 for the band edges that are marked so", "program": "dft", "known_error": "In our tests on ten faces, ionisation energies were on average 0.4 eV off in HSE06 and 0.8 in r²SCAN, and up to 1.1 and 1.7 too low (MgO), and seven faces' affinities 0.3 and 0.4 eV off on average, and up to 0.9 and 1.2; the surface energy is untested."}, "notes": ["The band edges are the crystal's own, and leave out the face's states in the gap.", "The cut isn't flat, but goes round some atoms.", "The cut breaks 9.0 In–O (2.09 to 2.22 Å) bonds per nm², for the two new faces together.", "The slab is bare and stoichiometric. A learned potential (PET-OMat) chose its cut and starting positions, from which r²SCAN relaxed it, with its middle held. A reconstruction may have been missed.", "The remaining notes are on the crystal's structure and ground state.", "The gap in r²SCAN is typically 20 to 30% too narrow, by our tests."], "caution": "Some of these results are doubtful; see the notes after them.", "values": {"surface_energy_J_per_m2": 0.97, "ionisation_energy_eV": 9.66, "electron_affinity_eV": 4.8, "ionisation_energy_hse06_eV": 10.54, "electron_affinity_hse06_eV": 4.49, "gap_at_face_eV": 2.56, "filled_surface_states_above_valence_top_eV": 1.5, "empty_surface_states_below_conduction_bottom_eV": 0.8, "tensile_surface_stress_averaged_over_directions_N_per_m": 1.2, "outer_atoms_move_out_from_slab_middle_A": {"O": 0.07}}, "structure": {"cell": {"a": 8.205, "c": 7.8}, "sites": [["In", "4f", "1/3", "2/3", 0.0447], ["B", "2a", 0, 0, 0.25], ["P", "6h", 0.3501, 0.0417, 0.25], ["O", "6h", 0.0612, 0.1878, 0.25], ["O", "6h", 0.1244, 0.5131, 0.25], ["O", "12i", 0.1542, 0.735, 0.5866]], "relaxed_in": "r²SCAN", "starting_structure": "a measured one from the Crystallography Open Database", "slab": {"atoms": 180, "thickness_A": 17.1, "surface_cell": {"a": 8.21, "b": 16.21, "gamma": 90.0}}}, "ground_state": {"method": "r²SCAN", "program": "dft", "energy_above_hull_meV_per_atom": 11, "magnetic_order": "none"}, "notes_on_the_results": {"notes": ["Relaxing moves O atoms by up to 1.1 Å, so the values are of a face that has rearranged, and may no longer end as it was cut."]}, "run_times": {"this_property": ["The learned potential PET-OMat, first guess at the structure, which DFT may not use (36 atoms): 12 s on 4 vCPUs (Intel Xeon).", "The learned potential PET-OMat, screening and relaxations of candidate slabs, 4 runs: from 4.2 min (at most 128 atoms, 1 face) to 23 min (at most 200 atoms, 7 faces) on 16 vCPUs (AMD EPYC), summing to 42 min.", "r²SCAN relaxation in a fixed cell, 6 runs (cell with vacuum): from 17 s (72 atoms, 4 k-points, 8 steps) to 78 s (180 atoms, 2 k-points, 8 steps) on 16 vCPUs (AMD EPYC), summing to 4.8 min.", "r²SCAN single point, 8 runs (cell with vacuum): from 14 s (72 atoms, 9 k-points) to 1.8 min (180 atoms, 6 k-points) on 16 vCPUs (AMD EPYC), summing to 5.1 min.", "r²SCAN single point, 3 runs (36 atoms): from 19 s (36 k-points) to 38 s (48 k-points) on 4 vCPUs (AMD EPYC), summing to 80 s.", "r²SCAN single point with band energies, 3 runs (cell with vacuum): from 33 s (108 atoms, 9 k-points, bands at 8 k-points) to 4.0 min (180 atoms, 6 k-points, bands at 17 k-points) on 16 vCPUs (AMD EPYC), summing to 6.1 min.", "r²SCAN single point with band energies (36 atoms, 3×3×3 k-mesh, bands at 1 k-point): 15 s on 4 vCPUs (AMD EPYC).", "HSE06 single point (36 atoms, 3×3×3 k-mesh): 31 s on 16 vCPUs (AMD EPYC).", "HSE06 single point, 2 runs (cell with vacuum): 81 s (72 atoms, 4 k-points) and 1.8 min (108 atoms, 2 k-points) on 16 vCPUs (AMD EPYC).", "Together these used 17 vCPU-hours.", "These runs were for 3 cuts of its faces together."]}}